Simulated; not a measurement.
{"formula": "V6CrGe", "space_group": "Amm2", "property": "plasma frequency and Fermi velocity", "method": {"name": "r²SCAN", "program": "The DFT code and BoltzTraP2 26.3.1", "known_error": "In our tests on 28 metals, its plasma frequencies missed the measured ones by 13% in the median and were mostly too high, most of all in the magnets Fe and FeSn, at 1.7 and 2.6 times the measured."}, "notes": ["BoltzTraP2 interpolated the bands from 822 irreducible k-points. The sums over the Fermi surface are at 300 K, without spin–orbit coupling. The plasma frequency is Drude's, unscreened. All electrons are taken to have one mean free path λ, which isn't calculated. Correlations that make electrons heavier are left out.", "The remaining notes are on the crystal's structure and ground state.", "r²SCAN puts the magnetic metals Cr, Fe and Co too low in energy beside many of their compounds, so one that has been made can seem unstable, most of all where that element is among its competing phases."], "caution": "The crystal's structure or ground state is in some doubt; see the notes after the results.", "structure": {"cell": {"a": 4.191, "b": 5.91, "c": 8.395}, "sites": [["V", "2a", 0, 0, 0], ["V", "2b", 0.5, 0, 0.2564], ["V", "4d", 0, 0.2348, 0.2564], ["V", "4e", 0.5, 0.2445, 0.5069], ["Cr", "2a", 0, 0, 0.5141], ["Ge", "2b", 0.5, 0, 0.7604]], "relaxed_in": "r²SCAN", "starting_structure": "a calculated one from the Alexandria database"}, "values": {"plasma_frequency_eV": 3.48, "rms_fermi_velocity_1e5_m_per_s": 2.41, "resistivity_times_mean_free_path_1e-16_ohm_m2": 10.8, "lowest_plasma_frequency_eV": 2.74, "highest_plasma_frequency_eV": 4.12, "resistivity_times_mean_free_path_along_best_axis_1e-16_ohm_m2": 7.98, "resistivity_times_mean_free_path_along_worst_axis_1e-16_ohm_m2": 16.2}, "ground_state": {"method": "r²SCAN", "program": "dft", "energy_above_hull_meV_per_atom": 66, "magnetic_order": "none"}, "notes_on_the_results": {"notes": ["The plasma frequency is 4.12 eV along b, 3.44 along c and 2.74 along a, with a root mean square of 3.48. On their own k-mesh, these sums have 1.04 states per eV and atom at the Fermi level.", "The resistivity times λ is 7.98 × 10⁻¹⁶ Ω m² along b, 11.1 along c and 16.2 along a, with a harmonic mean of 10.8.", "The remaining notes are on the crystal's structure and ground state.", "Another structure of this formula, one from Alexandria in space group Pm-3, lies 47 meV per atom below the crystal."]}, "run_times": {"this_property": ["r²SCAN single point with band energies (8 atoms, 420 k-points, bands at 128 k-points): 33 s on 4 vCPUs (Intel Xeon).", "r²SCAN single point with band energies, 4 runs (8 atoms, 420 k-points): from 13 s (bands at 324 k-points) to 30 s (bands at 822 k-points) on 16 vCPUs (Intel Xeon), summing to 70 s.", "BoltzTraP2, band interpolation and Boltzmann transport, 3 runs (8 atoms, 8 bands): from 5 s (128 irreducible k-points) to 7 s (822 irreducible k-points) on 4 vCPUs (Intel Xeon), summing to 17 s.", "Together these used 22 vCPU-minutes."]}}